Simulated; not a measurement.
{"formula": "CoIrSe6", "space_group": "P-1", "property": "orbital make-up of the electronic states", "method": {"name": "r²SCAN, with Löwdin's projections of the states", "program": "our DFT code", "known_error": "In our tests on 61 crystals, our DFT code and VASP agreed within 0.05 eV on a centre and 1 point on a share nine times in ten, but another choice of orbitals often changes a share by 10 to 60% of itself, and typically moves a centre by 0.1 eV, or by 0.3 for an early metal's d and 0.7 for a metal's p."}, "notes": ["Our DFT code projects the states on free atoms' orbitals, made orthogonal by Löwdin's method, and our own script averages over energy, so counts and shares are approximate.", "A shell's centre is the mean energy of the middle 80% of its filled states, over all its element's atoms, and its marks are the means around their 10% and 90% points. Its count includes its share of the bonds, so a formally empty shell has one too.", "Energies are from the Fermi level, and states are counted down to −12 eV, or −17 for Se 4p. A shell may have gaps between its marks, so its centre is a mean and needn't be a level. Weight in a distant band can pull a mark far out, and the centre too.", "Densities of states are of both spins, and are converged to about 5%, except beside narrow peaks and in dips. Those at the Fermi level are averaged over about 0.1 eV, so beside a steep edge they take in its tail.", "The rest of the states lies in shells that aren't named, such as most elements' outer s, or in no orbital, as between the atoms. Most metals' empty p shells aren't projected on, so their neighbours' counts and shares take in part of that weight.", "These states are calculated without spin–orbit coupling, which would split Ir 5d and Se 4p."], "caution": "The crystal's structure or ground state is in some doubt; see the notes after the results.", "structure": {"cell": {"a": 5.864, "b": 5.943, "c": 6.051, "alpha": 118.65, "beta": 115.04, "gamma": 93.7}, "sites": [["Co", "1a", 0, 0, 0], ["Ir", "1e", 0.5, 0.5, 0], ["Se", "2i", 0.1842, 0.7053, 0.133], ["Se", "2i", 0.2933, 0.4136, 0.4949], ["Se", "2i", 0.2952, 0.0343, 0.8425]], "relaxed_in": "r²SCAN", "starting_structure": "a calculated one from the Alexandria database"}, "values": {"filled_shells": {"Co 3d": {"electrons_per_atom": 7.8, "centre_eV": -2.18, "lower_mark_eV": -4.2, "upper_mark_eV": -1.0}, "Ir 5d": {"electrons_per_atom": 7.7, "centre_eV": -3.32, "lower_mark_eV": -5.9, "upper_mark_eV": -1.3}, "Se 4p": {"electrons_per_atom": 4.2, "centre_eV": -3.95, "lower_mark_eV": -6.9, "upper_mark_eV": -1.0}}, "states_at_the_fermi_level_per_eV_per_atom": 0.069, "mean_states_per_eV_per_atom_in_ranges_from_the_fermi_level": {"−1.5 to 0 eV": 0.6, "−0.3 to 0 eV": 0.2, "0 to 0.3 eV": 0.089, "0 to 1.5 eV": 0.47}, "shares_at_the_fermi_level_percent": {"Se 4p": 63, "Co 3d": 18, "Ir 5d": 14, "the rest": 5}, "states_at_the_fermi_level_per_eV_per_atom_of_its_element": {"Co 3d": 0.098, "Ir 5d": 0.076, "Se 4p": 0.059}}, "ground_state": {"method": "r²SCAN", "program": "our DFT code", "energy_above_hull_meV_per_atom": 82, "magnetic_order": "none"}, "notes_on_the_results": {"notes": ["Within 1.5 eV of the Fermi level the density of states, per eV and atom and averaged over about 0.1 eV, is highest (0.89) at −1.35 eV. Within 1.5 eV of the Fermi level it is lowest (0.058) at +0.05 eV.", "The remaining notes are on the crystal's structure and ground state.", "The ground state's bands, in r²SCAN, touch or overlap only slightly, and that functional can close a real gap."]}, "run_times": {"this_property": ["Our DFT code, r²SCAN single point with density of states (8 atoms, 392 k-points, 2,730-point k-mesh for the density of states): 61 s on 16 vCPUs (AMD EPYC)."]}}